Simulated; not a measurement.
{"formula": "La2TeS", "space_group": "R-3m", "property": "relaxed structure and formation energy", "method": {"name": "r²SCAN+rVV10", "program": "dft", "known_error": "On compounds with a large volume per atom in our tests, it missed measured formation enthalpies by 0.06 eV per atom and volumes by 1.7% on average. Its competing phases and elements may have used one too. Put on one zero, their energies agreed within 0.13 meV per atom in nine of ten, but about one magnetic run in fifty ended in another state."}, "notes": ["A learned potential took the relaxation's first steps, and DFT finished it. No distortion of lower symmetry was looked for, except any that an order of spins or orbitals brings, so the crystal may be unstable against one.", "The values with spin–orbit coupling rest on a further run, with no atom moved. All the others leave it out.", "The hull is built from a list of measured and predicted phases of these elements, in the same method. Most of those were relaxed by a learned potential and then loosely by DFT, which in a few left the potential's cell as it was.", "The states at the Fermi level are averaged over about 0.1 eV.", "The formation energy is relative to double hcp La, trigonal Te and orthorhombic S₈.", "Our list of phases has no other structure of this formula, so none was compared."], "values": {"formation_energy_eV_per_atom": -2.152, "energy_above_hull_meV_per_atom": 2, "cohesive_energy_eV_per_atom": 5.66, "band_gap_eV": 0.0, "states_at_fermi_level_per_eV_per_atom": 0.3, "unenhanced_sommerfeld_coefficient_mJ_per_K2_per_mol_of_atoms": 0.72, "density_g_per_cm3": 6.19, "volume_Å3_per_atom": 29.32, "magnetic_order": "none", "formation_energy_with_spin_orbit_eV_per_atom": -2.15, "band_gap_with_spin_orbit_eV": 0.0, "states_at_fermi_level_with_spin_orbit_per_eV_per_atom": 0.3, "dimensions_of_bonding": 3, "is_polar": false, "nearest_neighbours_Å": {"La–S": 2.92, "La–Te": 3.26}, "neighbours": {"La": "3 S at 2.92 Å, 3 Te at 3.26 Å and 3 La at 3.94 Å [LaS₃Te₃ octahedron, angles 83 to 95°]", "Te": "6 La at 3.26 Å", "S": "6 La at 2.92 Å"}, "lowest_mixture_of_other_formulas": [{"formula": "LaS", "space_group": "Fm-3m", "share_of_atoms": 0.5, "formation_energy_eV_per_atom": -2.466, "structure_is_from": "the Materials Project"}, {"formula": "LaTe", "space_group": "Fm-3m", "share_of_atoms": 0.5, "formation_energy_eV_per_atom": -1.842, "structure_is_from": "the Materials Project"}], "energy_above_that_mixture_meV_per_atom": 2}, "structure": {"cell": {"a": 4.315, "c": 21.823}, "sites": [["La", "6c", 0, 0, 0.2367], ["Te", "3a", 0, 0, 0], ["S", "3b", 0, 0, 0.5]], "relaxed_in": "r²SCAN+rVV10", "before_relaxation": {"source": "a calculated one from the Alexandria database", "space_group": "R-3m", "cell": {"a": 4.324, "c": 21.897}, "sites": [["La", "6c", 0, 0, 0.2367], ["Te", "3a", 0, 0, 0], ["S", "3b", 0, 0, 0.5]]}}, "notes_on_the_results": {"notes": ["Through its 3 Te and 3 S, La shares edges with 12 La, and corners with 6 La (La–S/Te–La 180°).", "The relaxed crystal is itself among the listed phases, one from Alexandria.", "No lower state came from starting with parallel spins."]}, "run_times": {"relaxation_and_ground_state": ["The learned potential PET-MAD, first guess at the structure, which DFT may not use (4 atoms): 12 s on 4 vCPUs (Intel Xeon).", "r²SCAN+rVV10 single point, 4 runs (4 atoms): from 7 s (256 k-points, light settings) to 11 s (256 k-points, spin-polarised, light settings) on 4 vCPUs (AMD EPYC), summing to 35 s.", "r²SCAN+rVV10 relaxation (4 atoms, 392 k-points, 4 steps): 15 s on 4 vCPUs (AMD EPYC).", "r²SCAN+rVV10 relaxation (4 atoms, 2,048 k-points, 4 steps): 16 s on 16 vCPUs (AMD EPYC).", "r²SCAN+rVV10 single point with band energies (4 atoms, 400 k-points, bands at 229 k-points): 18 s on 4 vCPUs (AMD EPYC).", "r²SCAN+rVV10 single point with density of states (4 atoms, 1,323 k-points): 20 s on 4 vCPUs (AMD EPYC).", "r²SCAN+rVV10+SOC single point with density of states (4 atoms, 1,323 k-points): 18 s on 16 vCPUs (AMD EPYC).", "Together these used 16 vCPU-minutes."]}}